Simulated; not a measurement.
{"fragment": "SiH2I2", "formula": "SiH2I2", "covered_by": "I*, 7 in the cell, or 6.3 a nm²", "face": "CoSi₂(111)", "about": "Part of a network of reactions for the thermal atomic layer deposition of CoSi2 on itself. The slab was cut from the crystal at rev-vdW-DF2's lattice (a = 5.349 Å), and is 10.7 Å thick, with its lowest 50% of atoms held and Si outermost. In rev-vdW-DF2 it had the lowest surface energy of 18 endings of 9 low-index faces that aren't polar, each in its smallest cell, at chemical potentials midway between those of the film's equilibria with its two neighbouring solids. In rev-vdW-DF2's tests of this slab with Cl, CO and an adatom, a finer k-mesh than the energies' moved an energy of adsorption by up to 0.02 eV (1.6%), a wider cell (where the site was the same) by 0.01 eV (1.2%), and more held layers by 0.09 eV (7.5%), where the percentages are of those energies' mean size.", "method": "Plane-wave PAW DFT in our DFT code. rev-vdW-DF2 made the structures and vibrations, from starts that learned potentials proposed, and r²SCAN+rVV10, optB88-vdW and RPBE are single points on those structures. optB88-vdW is close kin to rev-vdW-DF2, so their agreement shows little. RPBE has no dispersion, so it binds large fragments too weakly, to the slab and to each other. A star marks what is adsorbed. Energies are electronic, with no zero-point energy unless they say so. PET-MAD ran with D3 dispersion. The slab is Co36Si72, with its lowest 54 atoms held, in a cell of 1.12 nm² by 30 Å, with a dipole correction. Its k-mesh is 2×2 shifted for structures and 3×3 shifted for energies, which are extrapolated from a Gaussian smearing of 0.2 eV. Each energy had a search for lower electronic states. rev-vdW-DF2's also tested for a magnet, and the other methods have spin only where it found one. In a bond or a structure the slab's atoms are marked (s) and the layer's (l), and z is from the slab's highest atom under the layer alone. Atoms count as bonded within 1.22 times the sum of their covalent radii plus 0.1 Å, and hollows of different stacking aren't told apart. Wavenumbers are with the slab held still, so by the reduced mass the stretch of a bond to one of its atoms is too low, by up to about half where that atom is much the lighter. The layer is held still too, so the stretch of a heavy atom's bond to one of its light atoms can be several times too low. The layer's copies are spectators, and whatever the equation names is added to them. Every structure has that same count, which stay whole on the slab but are arranged anew, and its energy is taken against the layer alone, as its own search arranged it, which needn't be the lowest way. What is added can squeeze the spectators into the rest of a small cell, which can cost more than on a wide face at this coverage. Only a metal atom that is added, bare or in a complex, may bond to spectators, and not if one of its ligands is their like. Any other bond to one counts as another species, and so as another step. Whether such a layer would form, or last at a process's temperature, isn't tested here.", "the_layer_alone_in_rev-vdW-DF2": {"copies_by_their_bonds": {"I to 1 Co and 1 Si": 7}}, "known_errors": ["Against 9 binding energies of H, O and small molecules on Ru, Rh and Ir, derived from measurements, the mean absolute error was 0.33 eV (29% of the mean size) in rev-vdW-DF2, 0.49 (43%) in r²SCAN+rVV10, 0.33 (29%) in optB88-vdW and 0.29 (25%) in RPBE. In rev-vdW-DF2, all of them were too strong. RPBE's error is mostly that of NH₃ and two alkanes, which it binds too weakly or not at all. In rev-vdW-DF2, 7 differences between them of over 0.2 eV (0.61 on average) were 25% off, and 100% had the right sign. So rev-vdW-DF2 missed our pass mark (0.2 eV and 25%, with differences under 50% off and 85% right in sign). Trends between faces are barely tested. No measured case had a halogen, a precursor or a large ligand, or was on Mo or a compound.", "That check is of clean faces. Among spectators only two values were checked, water's binding among O on Ru and CO's barrier to burning among O on Rh (with 0.44 of a layer, against the measured 0.5), and the mean absolute error was 0.18 eV (20% of the mean size) in rev-vdW-DF2, 0.33 (37%) in r²SCAN+rVV10, 0.18 (21%) in optB88-vdW and 0.27 (30%) in RPBE. These are too few for a pass.", "A lower arrangement may exist. A fragment that is no step's reactant has seldom had such a start.", "Of 161 random states and tops on covered faces, a search twice as long from another seed found one lower by over 0.1 eV for 29 (18%), by 1.12 eV at most, and only a higher one for 25. It found one for 1 of the 2 that had none.", "In 14 random cases with no spin in the narrower cells, VASP's r²SCAN+rVV10 gave the saddles' heights over their two ends within 0.008 eV of this program's on average (1.0% of their mean size), and 0.04 eV at worst."], "search": "The learned potential PET-MAD relaxed 56 starts, and then 32 changes to the lowest. The starts brought the free molecule down onto the layer or into a hole in it, or took its poses from the clean face, so a lower form may lie behind a barrier. Another learned potential relaxed the lowest again. DFT relaxed 5 of the proposed structures.", "reaction": "SiH2I2(g) → SiH2I2*", "its_energy_eV": {"covered": {"rev-vdW-DF2": -0.52, "r²SCAN+rVV10": -0.66, "optB88-vdW": -0.61, "RPBE": 0.51, "range": "1.17 eV, 203% of their mean size (0.14 eV without RPBE)", "signs": "differ, but only by RPBE's"}, "clean": {"rev-vdW-DF2": -0.53, "r²SCAN+rVV10": -0.53, "optB88-vdW": -0.63, "RPBE": 0.24}}, "rise_from_the_clean_face_eV": {"rev-vdW-DF2": 0.01, "r²SCAN+rVV10": -0.13, "optB88-vdW": 0.02, "RPBE": 0.27, "range": "0.40 eV, 372% of their mean size (0.15 eV without RPBE)", "signs": "differ, but only by RPBE's"}, "in_rev-vdW-DF2": {"bonded": "it lies clear of the slab", "bonded_on_the_clean_face": "no bond to the slab", "bonds_to_the_slab_Å": "none, and the nearest contact is 2.95 Å", "own_bonds_Å": {"I1–Si2": 2.46, "Si2–H3": 1.49, "Si2–H4": 1.49, "Si2–I5": 2.46}, "bader_charge_e": -0.03, "bader_charges_e": {"I1": -0.51, "Si2": 2.25, "H3": -0.62, "H4": -0.63, "I5": -0.51}, "work_function_eV": {"the_layer_alone": 4.33, "with_it": 4.49}, "wavenumbers_cm-1": "8 21 27 28 29 80 98 305 365 490 637 742 868 2130 2176", "to_the_nearest_spectators_Å": ["Si2–I(l) 3.75", "I5–I(l) 4.08", "I1–I(l) 4.10"], "structure_Å": "I1 0.00 0.00 5.47; Si2 0.86 1.89 4.14; H3 0.87 1.48 2.71; H4 2.21 2.22 4.66; I5 -0.56 3.88 4.42; I(l) 2.84 4.28 2.04; I(l) -2.46 1.13 2.08; I(l) -0.73 -2.19 2.08"}, "run_times": ["a search for a fragment's layers with the learned potential PET-MAD (119 atoms): 2,226 s on 16 vCPUs (AMD EPYC).", "anneals by molecular dynamics, and relaxations with a learned potential, and not DFT (115 atoms): 109 s on one shared H100.", "relaxations with a learned potential, and not DFT, 2 runs (115 to 120 atoms): 1 to 2 s each on one shared H100.", "rev-vdW-DF2 relaxation of a slab in our DFT code, 10 runs (115 to 120 atoms): 75 to 367 s each on 16 vCPUs (AMD EPYC, Intel Xeon).", "rev-vdW-DF2 single point on a slab in our DFT code, with a search for lower electronic states, 4 runs (115 to 120 atoms): 57 to 512 s each on 16 vCPUs (AMD EPYC, Intel Xeon).", "a search for a fragment's poses with the learned potential PET-MAD (113 atoms): 597 s on 16 vCPUs (AMD EPYC).", "a search for a fragment's poses among spectators with the learned potential PET-MAD (120 atoms): 849 s on 16 vCPUs (Intel Xeon).", "r²SCAN+rVV10 single point on a slab in our DFT code, with a search for lower electronic states, 2 runs (115 to 120 atoms): 223 to 259 s each on 16 vCPUs (AMD EPYC).", "optB88-vdW single point on a slab in our DFT code, with a search for lower electronic states, 2 runs (115 to 120 atoms): 78 to 140 s each on 16 vCPUs (Intel Xeon).", "RPBE single point on a slab in our DFT code, with a search for lower electronic states, 2 runs (115 to 120 atoms): 41 to 46 s each on 16 vCPUs (AMD EPYC).", "rev-vdW-DF2 force constants of an adsorbate by finite differences in our DFT code (120 atoms): 1,607 s on 16 vCPUs (Intel Xeon)."]}